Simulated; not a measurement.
{"formula": "N3H13S2O8", "space_group": "C2/c", "property": "band gap", "method": {"name": "HSE06, without phonons or spin–orbit coupling, but for the values that name the coupling", "program": "dft", "known_error": "In our tests on crystals of molecules or rare-gas atoms, HSE06's gap was 2 to 4.6 eV narrower than our G₀W₀'s and 3.8 narrower than one measured band gap, though 0.3 above one edge of absorption."}, "notes": ["HSE06's band edges were sought on its k-mesh, at points where the ground state's bands lie at or near their edges, and where its own levels pointed to a narrower gap. So a place that symmetry doesn't fix is usually taken from those bands, and is only rough.", "Coordinates of k are in the reciprocal axes of the conventional cell."], "structure": {"cell": {"a": 15.307, "b": 5.698, "c": 9.961, "beta": 99.96}, "sites": [["N", "4e", 0, 0.2807, 0.25], ["N", "8f", 0.1937, 0.2928, 0.6468], ["H", "4a", 0, 0, 0], ["H", "8f", 0.0363, 0.3844, 0.324], ["H", "8f", 0.0445, 0.179, 0.2107], ["H", "8f", 0.1567, 0.3651, 0.561], ["H", "8f", 0.1875, 0.1126, 0.6422], ["H", "8f", 0.172, 0.3531, 0.7325], ["H", "8f", 0.2419, 0.1534, 0.3515], ["S", "8f", 0.1147, 0.2045, 0.9587], ["O", "8f", 0.0139, 0.1825, 0.9457], ["O", "8f", 0.1315, 0.4346, 0.8994], ["O", "8f", 0.1529, 0.1956, 0.1047], ["O", "8f", 0.1456, 0.0103, 0.8831]], "relaxed_in": "r²SCAN+rVV10", "starting_structure": "a calculated one from the Materials Project"}, "values": {"band_gap_eV": 7.47, "gap_type": "indirect, but nearly direct", "valence_top_at": "near k = (0, 0.2, 0)", "conduction_bottom_at": "Γ", "least_direct_gap_eV": 7.49, "least_direct_gap_at": "Γ", "band_gap_with_spin_orbit_eV": 7.47}, "ground_state": {"method": "r²SCAN+rVV10", "program": "dft", "energy_above_hull_meV_per_atom": 0, "band_gap_eV": 6.15, "magnetic_order": "none"}, "notes_on_the_results": {"notes": ["At their nearest, the two edges' k-points lie 0.22 Å⁻¹ apart.", "Spin–orbit coupling doesn't change the gap in r²SCAN on this structure, and so is taken not to change HSE06's."]}, "run_times": {"this_property": ["HSE06 single point with band energies (52 atoms, 15 k-points, bands at 6 k-points): 18 s on 16 vCPUs (AMD EPYC).", "r²SCAN single point, 2 runs (52 atoms): 4 s (24 k-points) and 9 s (108 k-points) on 16 vCPUs (AMD EPYC).", "r²SCAN single point with band energies, 2 runs (52 atoms, 24 k-points): 6 s (bands at 13 k-points) and 36 s (bands at 79 k-points) on 16 vCPUs.", "r²SCAN+SOC single point with band energies (52 atoms, 24 k-points, with a search for the band edges over many further k-points): 22 s on 16 vCPUs (AMD EPYC).", "Together these used 25 vCPU-minutes.", "Of these, the runs added for a study of the band edges with spin–orbit coupling (methods run: r²SCAN, r²SCAN+SOC) used 21 vCPU-minutes.", "A calculation may also rest on runs that weren't added for it."]}}